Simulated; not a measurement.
{"material": "bilayer TaMn₂Te₃", "family": "van der Waals bilayers", "design": {"layer": "TaMn2Te3"}, "joint": "bilayer TaMn₂Te₃", "method": "Two layers in vacuum, at 0 K, with their atoms and lattice relaxed in r²SCAN+rVV10 (PAW, 500 eV, and 700 eV for the lattice). They are also pressed up to 1.2 Å closer and relaxed again, and the lower minimum is kept. Stiffnesses are those between the layers' centres of mass, with each plane of atoms free to move as a whole, and that for shear is the mean of two directions. The parted layers keep the joint's lattice. Where a crystal has two unlike gaps that alternate, only one is calculated. Band gaps are found on a k-mesh, where any spin–orbit shift is r²SCAN's, and any shift to HSE06 is interpolated from a mesh that may be coarser. Energies and forces have no spin–orbit coupling or dipole correction. No other stacking, magnetic order or charge-density wave is sought.", "check_against_measurements": {"summary": "Against the shear modes of few-layer graphene, hBN and 18 stacks of chalcogenides, measured by Raman scattering or pump and probe, the mean shear stiffness was 38% off in a change between two of them, and it met the check's bar only without Bi₂Te₃ (Zhao et al., 2014), which had been set aside beforehand. It was too low in every case, and by 26 to 62% in the tellurides, among them MnBi₂Te₄ (Bartram et al., 2022), the only magnet or ternary, and one crystal's softer direction was threefold off (Froehlicher et al., 2017). Against breathing modes the normal stiffness was too low in 17 of 20 crystals, and most of its error is from Bi₂Te₃ and MnBi₂Te₄, whose measurements others contradict. The gap was 0.15 Å wider on average than 26 bulk crystals' (Crystallography Open Database), or 0.08 Å without the four whose outermost atoms are pnictogens. The work of separation missed its bar, and at 0.19 J/m² off in a change did no better than predicting none.", "properties": {"shear stiffness": {"bar": "met", "least_change_taken_as_resolved": "40%"}, "normal stiffness": {"bar": "missed, with an error in a change of 76% on all 20 crystals, against a bar of 28%, and 104% for predicting no change", "least_change_taken_as_resolved": "80%"}, "gap between the layers": {"bar": "missed, with an error in a change of 0.33 Å, against a bar of 0.15, and 0.64 for predicting no change", "least_change_taken_as_resolved": "0.35 Å"}}, "failed": {"work of separation": "an error in a change of 0.19 J/m², against a bar of 0.10 and 0.19 for predicting no change"}}, "start": "The layers began as they lie in a library's structure of the crystal, which a learned potential had relaxed. The library doesn't list that structure as measured. Their gap began at 3.59 Å. Once relaxed, they were pressed 1.2 Å closer and relaxed again, which led to the same energy, within 0.002 J/m².", "spins": "The spins began parallel. The cell's moment is 26.96 μB.", "k_mesh": [14, 5], "values": {"normal_stiffness_GPa_per_nm": 53.6, "breathing_mode_per_cm": 24.4, "breathing_mode_share_of_rigid_motion": 1.0, "shear_stiffness_GPa_per_nm": 16.7, "shear_modes_per_cm": [13.1, 14.1], "gap_between_outermost_nuclei_angstrom": 2.784, "nearest_atoms": "Te–Te", "nearest_distance_angstrom": 3.87, "work_of_separation_J_per_m2": 0.335, "rigid_pull_angstrom_and_J_per_m2": [[-0.36, 0.0506], [-0.18, 0.0107], [0.0, 0.0], [0.18, 0.0077], [0.36, 0.0264], [0.54, 0.0507], [0.72, 0.0773], [0.9, 0.104], [1.08, 0.1294]], "one_layer_as_it_lies_in_the_joint": {"method": "HSE06 without spin–orbit coupling", "band_gap_eV": 0}, "bilayer": {"method": "r²SCAN+rVV10 without spin–orbit coupling", "band_gap_eV": 0}}, "structure_before_relaxing": {"lattice_angstrom": [[3.6595, 0.0, 0.0], [0.0, 11.136, 0.0], [0.0, 0.0, 25.92]], "symbols": ["Ta", "Te", "Te", "Mn", "Mn", "Te", "Mn", "Mn", "Te", "Ta", "Te", "Te", "Ta", "Te", "Te", "Mn", "Mn", "Te", "Mn", "Mn", "Te", "Ta", "Te", "Te"], "positions_angstrom": [[2.745, 6.22, 9.056], [0.915, 4.859, 7.204], [2.745, 8.474, 7.381], [0.915, 4.243, 9.802], [0.915, 8.414, 9.257], [0.915, 6.51, 11.156], [2.745, 3.532, 8.568], [2.745, 10.498, 9.113], [2.745, 2.916, 11.167], [0.915, 1.555, 9.315], [0.915, 10.437, 10.99], [2.745, 1.265, 7.214], [2.745, 2.859, 16.605], [0.915, 1.498, 14.753], [2.745, 5.113, 14.93], [0.915, 0.882, 17.352], [0.915, 5.053, 16.807], [0.915, 3.15, 18.706], [2.745, 0.171, 16.118], [2.745, 7.137, 16.663], [2.745, 10.691, 18.716], [0.915, 9.331, 16.864], [0.915, 7.076, 18.539], [2.745, 9.04, 14.764]], "layer": [0, 0, 0, 0, 0, 0, 0, 0, 0, 0, 0, 0, 1, 1, 1, 1, 1, 1, 1, 1, 1, 1, 1, 1]}, "structure": {"lattice_angstrom": [[3.8092, 0.0, 0.0], [0.0, 11.6142, 0.0], [0.0, 0.0, 25.92]], "symbols": ["Ta", "Te", "Te", "Mn", "Mn", "Te", "Mn", "Mn", "Te", "Ta", "Te", "Te", "Ta", "Te", "Te", "Mn", "Mn", "Te", "Mn", "Mn", "Te", "Ta", "Te", "Te"], "positions_angstrom": [[2.857, 6.498, 9.473], [0.952, 5.386, 7.602], [2.857, 8.786, 7.822], [0.952, 4.545, 10.377], [0.952, 8.773, 9.721], [0.952, 6.9, 11.568], [2.857, 3.73, 8.606], [2.857, 11.102, 9.268], [2.857, 2.883, 11.381], [0.952, 1.769, 9.52], [0.952, 11.098, 11.163], [2.857, 1.364, 7.43], [2.857, 2.834, 16.4], [0.952, 1.721, 14.539], [2.857, 5.12, 14.757], [0.952, 0.874, 17.314], [0.952, 5.116, 16.652], [0.952, 3.239, 18.49], [2.857, 0.059, 15.543], [2.857, 7.445, 16.199], [2.857, 10.832, 18.318], [0.952, 9.72, 16.447], [0.952, 7.432, 18.098], [2.857, 9.318, 14.352]], "layer": [0, 0, 0, 0, 0, 0, 0, 0, 0, 0, 0, 0, 1, 1, 1, 1, 1, 1, 1, 1, 1, 1, 1, 1]}, "run_times": ["r²SCAN+rVV10 relaxation of the lattice in the DFT code, 2 runs (24 atoms): 1,718 to 2,173 s each on 16 vCPUs (Intel Xeon).", "r²SCAN+rVV10 relaxation, 3 runs (12 to 24 atoms): 145 to 474 s each on 16 vCPUs (AMD EPYC, Intel Xeon).", "r²SCAN+rVV10 single points, 89 runs (24 atoms): 63 to 683 s each on 16 vCPUs (AMD EPYC, Intel Xeon).", "r²SCAN+rVV10 band edges, 3 runs (12 to 24 atoms): 30 to 133 s each on 16 vCPUs (AMD EPYC, Intel Xeon).", "HSE06 band edges (12 atoms): 1,224 s on 16 vCPUs (Intel Xeon)."]}